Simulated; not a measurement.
{"formula": "CaSc2TiO6", "space_group": "R3", "property": "point defect", "of": {"defect": "Tm on Ca's site"}, "method": {"name": "HSE06 supercell at one k-point, with the atoms held where r²SCAN left them after a search in PBEsol, and corrected for its size, with the 4f electrons of Tm held in the core, as many as Tm³⁺ has", "program": "VASP 6.6.1, with our DFT code for the band gap and the permittivities, and pydefect 0.10.1 for the correction", "known_error": "This sort of defect wasn't checked systematically, but donors' levels deeper than 0.1 eV were 0.3 eV from measured ones on average, and anion vacancies' 0.5 eV; any level at which the 4f shell of Tm gains or loses an electron is missing, and so is any charge that needs one."}, "notes": ["Charges from +1 to −1 were calculated, in a supercell of 60 atoms whose images lie 9.5 Å apart. There, at one mean-value k-point, away from Γ, VASP relaxed ten defect structures with PBEsol, and then, with r²SCAN, the best at each charge that the defect held. A relaxation stops, often at its first step in the second functional, once it is predicted to gain under 4 meV more in the first or 8 meV in the second, and that gain is counted. One that runs out of steps may have up to 50 meV left. The size correction (after Kumagai and Oba) uses a static permittivity of 21 to 22 by axis.", "Only the nearest neighbours are listed, so longer bonds may be left out.", "In such a compound of Ti, HSE06's gap may be too wide as well as too narrow, and the levels' depths err with it.", "The remaining notes are on the crystal's structure and ground state.", "In a wide-gap oxide of Ti, V, Nb, Ta, Mo or W, the gap in r²SCAN is typically 0 to 15% below the measured edge of absorption, by our tests."], "caution": "Some of these results are doubtful; see the notes after them.", "structure": {"cell": {"a": 5.356, "c": 14.302}, "sites": [["Ca", "3a", 0, 0, 0], ["Sc", "3a", 0, 0, 0.2195], ["Sc", "3a", 0, 0, 0.7236], ["Ti", "3a", 0, 0, 0.5177], ["O", "9b", 0.0182, 0.3345, 0.1246], ["O", "9b", 0.0786, 0.7088, 0.2828]], "relaxed_in": "r²SCAN", "starting_structure": "a calculated one from the Alexandria database"}, "values": {"host_band_gap_eV": 5.21, "stable_charges": [1, 0], "further_charges_may_be_stable": true, "transition_levels": [{"charges": "+1/0", "above_valence_band_eV": 4.17, "below_conduction_band_eV": 1.04}]}, "ground_state": {"method": "r²SCAN", "program": "our DFT code", "energy_above_hull_meV_per_atom": 74, "magnetic_order": "none"}, "notes_on_the_results": {"notes": ["VASP then ran HSE06 on two of the defect's structures and on the perfect cell, with the atoms held. Those are the states that were stable in r²SCAN or might become so, and the hybrid hasn't tested any other charge. The valence-band top is the perfect cell's highest level, moved by r²SCAN's step from its k-point to the true top, and the gap of 5.2 eV is HSE06's by our DFT code.", "As the Fermi level rises through the gap, the defect's charge goes from +1 to 0. (+1/0) lies 4.17 eV above the valence-band top and 1.04 eV below the conduction-band bottom. No negative state was found to be stable in the gap (but no starting structure put a second electron into the first one's distortion).", "Counting from the valence-band top, the study from r²SCAN's energies, in the same gap, has (+1/0) at 4.11 eV. That study's energy at a charge of 0 isn't plain r²SCAN's, whose self-interaction tends to spread a carrier. The trapped electron's energy is taken from its orbital, as calculated in the same structure without that carrier.", "At a charge of +1, it has 6 O at 2.16 to 2.37 Å, where Ca had 6 O at 2.24 to 2.49 Å. At a charge of 0, with one unpaired electron and 92% of the atoms' spin on one Ti, it has 6 O at 2.14 to 2.39 Å, where Ca had 6 O at 2.24 to 2.49 Å.", "With self-interaction taken out, the study in r²SCAN traps an electron 1.10 eV from the conduction-band bottom, at a charge of 0. Methods can differ by half an eV or more on such a carrier, even on one structure.", "The 4f electrons of Tm are held in the core, so any band edge, level or trapping that they would bring is left out. At a charge of −1 the extra electrons spread widely from each of the search's usual starting structures that settled in PBEsol, whose conduction band lies too low. A DX centre isn't ruled out."]}, "run_times": {"this_property": ["Our DFT code, r²SCAN single point (10 atoms, 98 k-points): 8 s on 4 vCPUs (Intel Xeon).", "Our DFT code, HSE06 single point with band energies (10 atoms, 50 k-points, bands at 3 k-points): 33 s on 16 vCPUs (AMD EPYC).", "Our DFT code, r²SCAN single point with band energies (10 atoms, 196 k-points, bands at 4 k-points): 16 s on 4 vCPUs (AMD EPYC).", "Our DFT code, r²SCAN DFPT Γ-point phonons, permittivity and Born charges with their ground state (10 atoms, 98 k-points, further k-points of its own for the field's response): 20 s on 16 vCPUs (AMD EPYC).", "pydefect, finite-size charge corrections, 18 runs: 2 to 4 s each on 4 vCPUs (AMD EPYC), summing to 41 s.", "Its runs, timed or not, include those on the perfect crystal, and the semilocal search for the defect's structures."]}}